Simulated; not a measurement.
{"formula": "Sr2MnS2F2", "space_group": "P-4m2", "property": "altermagnetism and spin splitting", "method": {"name": "r²SCAN", "program": "dft", "known_error": "Its classing of a given order agreed with a second analysis for all 137 antiferromagnets in our tests, so it is as sure as the calculated order and structure."}, "notes": ["In the calculated order, spins are opposed in all of the Mn–Mn pairs at 3.92 Å and in none at 5.55 Å. The real crystal's pattern can be another.", "The remaining notes are on the crystal's structure and ground state.", "r²SCAN can choose the wrong magnetic order, or give one to a crystal that really has none."], "caution": "The crystal's structure or ground state is in some doubt; see the notes after the results.", "structure": {"cell": {"a": 3.922, "c": 8.894}, "sites": [["Sr", "2g", 0, 0.5, 0.3348], ["Mn", "1a", 0, 0, 0], ["S", "2g", 0, 0.5, 0.8374], ["F", "1c", 0.5, 0.5, 0.5], ["F", "1d", 0, 0, 0.5]], "relaxed_in": "r²SCAN", "starting_structure": "a calculated one from the Open Quantum Materials Database"}, "values": {"is_altermagnet": false, "largest_spin_moment_within_a_sphere_μB": 4.13}, "ground_state": {"method": "r²SCAN", "program": "dft", "energy_above_hull_meV_per_atom": 22, "magnetic_order": "antiferromagnetic"}, "notes_on_the_results": {"notes": ["It isn't an altermagnet, since a translation takes one spin's atoms to the other's, which makes the two spins' bands the same at every k-point. None of the orders that were searched is one.", "The remaining notes are on the crystal's structure and ground state.", "Without a U, the gap in r²SCAN of a compound with moments on an open d shell can be several times too narrow."]}}